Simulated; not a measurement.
{"material": "NbIr on α-Ga₂O₃(0001)", "family": "contacts to zinc oxide and gallium oxide", "design": {"semiconductor": "alpha-Ga2O3", "face": "(0001)", "contact": "NbIr"}, "name": "NbIr on α-Ga₂O₃(0001)", "semiconductor": "alpha-Ga2O3", "semiconductor_face": "(0001)", "contact": "NbIr", "contact_structure": "relaxed from COD 2310164", "contact_space_group": "P4/mmm", "spin": "none, so any magnetic order is left out", "terminating_element": null, "segregated_element": null, "method": "Periodic cells of alternating semiconductor and contact, each with two interfaces and its own orientation of the contact, which takes the strain. The learned potential PET-MAD chose each cell's endings and arrangement. Our DFT code then relaxed all but the semiconductor's middle in r²SCAN (PAW, 480 eV). A barrier joins r²SCAN's Fermi level to the bulk's HSE06 band edges through the electrostatic potential in that middle, with spin–orbit coupling in the valence edge. It and the interface energy are means of the cell's two interfaces. The interface energy is against the bulk semiconductor and the strained contact, whose strain energy is the learned potential's, at the chemical potentials given, which are in the middle of any range that is left free, and against the pure element for any added atoms. That with no reservoir has each cell at the potentials that favour it least, of those that the two crystals allow. A relaxation has settled once its forces are under 0.12 eV/Å and the next step promises under 0.03 eV, or once they are under 0.35 eV/Å and two steps have gained under 0.03 eV.", "check_against_measurements": {"summary": "This method failed its comparison with measurements on such contacts. Against published electron barriers of 28 contacts on ZnO and β-Ga₂O₃, it was 0.57 eV off (root mean square), and 0.28 eV too low on average. The difference between two contacts was 0.75 eV off, which is worse than the 0.25 eV of predicting none, as it makes barriers vary with the metal far more than measured ones do. Compounds and interface energies are unchecked. That comparison came before the search was made to favour stoichiometric faces, and a rerun of most of its cases was still worse than predicting none. The calculated gaps of ZnO and β-Ga₂O₃ are only 2.50 and 4.19 eV, against a measured 3.35 (as quoted in Allen's thesis, University of Canterbury, 2008) and 4.88 (as quoted by Mock et al., Physical Review B 96, 245205, 2017), so hole barriers are probably too low. So these values are this method's, and aren't known to be a real contact's.", "properties": {}}, "notes": ["with one cell, the barrier is that of the arrangement found, and another search could give a different one", "every interface is clean and at 0 K; the search lets the outer 3 to 4 Å of each crystal mix, which for a reactive metal can take up most or all of the contact, as that may be only 11 Å thick", "the search is short and can miss the lowest arrangement, and the barriers have no image lowering or band bending", "the k-mesh is shifted to leave out the zone's centre, so states at a band's very edge aren't sampled; a negative barrier means that the Fermi level lies in the band, and its size is rough", "VASP supplied the band edges' small steps from the k-mesh to the true extrema, and the spin–orbit shift", "in choosing the cells, any more or less O than a stoichiometric face has was priced at whichever end of the semiconductor's range of chemical potentials favours it least"], "caution": "Some of these results are doubtful; see the notes after them.", "electron_barrier_eV": 0.31, "hole_barrier_eV": 4.31, "hse06_band_gap_eV": 4.62, "interface_energy_J_per_m2": 0.86, "interface_energy_with_no_reservoir_J_per_m2": 1.99, "values_are": "means over the cells", "cells_without_a_result": 0, "barrier_standard_error_eV": 0.67, "barrier_standard_error_is": "from the difference between a cell's two interfaces", "chemical_potentials_against_the_elements_eV": {"Ga": -2.59, "O": -1.72, "Nb": -0.59, "Ir": -0.59}, "cells": [{"contact_face": "(101)", "contact_strains_percent": [3.5, 0.6], "area_angstrom2": 43.0, "formula": "Ga35Ir15Nb21O54", "electron_barrier_eV": 0.31, "hole_barrier_eV": 4.31, "interface_energy_J_per_m2": 0.86, "rough_electron_barriers_at_the_semiconductors_upper_and_lower_faces_from_the_field_in_its_middle_eV": [-0.35, 0.98], "k_mesh": [6, 4, 1], "largest_force_eV_per_angstrom": 0.043, "relaxation_settled": true, "thickest_mixed_layer_angstrom": 0.5, "contact_atoms": 36, "contact_atoms_over_3.6_angstrom_from_the_semiconductors": 21, "structure_from_the_learned_potential": {"lattice_angstrom": [[4.984, 0.0, 0.0], [0.0, 8.633, 0.0], [1.345, 2.64, 34.242]], "species": ["Ir", "Nb", "Nb", "Nb", "Ir", "Ir", "Nb", "Ir", "Ir", "Ir", "Nb", "Nb", "Nb", "Ga", "Ga", "O", "O", "O", "O", "O", "O", "Ga", "Ga", "Ga", "Ga", "O", "O", "O", "O", "O", "O", "Ga", "Ga", "Ga", "Ga", "O", "O", "O", "O", "O", "O", "Ga", "Ga", "Ga", "Ga", "O", "O", "O", "O", "O", "O", "Ga", "Ga", "Ga", "Ga", "O", "O", "O", "O", "O", "O", "Ga", "Ga", "Ga", "Ga", "O", "O", "O", "O", "O", "O", "Ga", "Ga", "Ga", "Ga", "O", "O", "O", "O", "O", "O", "Ga", "Ga", "Ga", "Ga", "O", "O", "O", "O", "O", "O", "Ga", "Ga", "Ga", "Ga", "O", "O", "O", "O", "O", "O", "Nb", "Nb", "Nb", "Nb", "Nb", "Ga", "Ir", "Ir", "Ir", "Nb", "Nb", "Nb", "Nb", "Nb", "Nb", "Ir", "Ir", "Ir", "Nb", "Nb", "Nb", "Ir", "Ir", "Ir"], "cartesian_positions_angstrom": [[3.626, 0.156, -14.404], [1.158, 4.522, -14.484], [1.214, 1.638, -14.47], [1.107, 7.356, -14.453], [3.593, 3.128, -14.374], [3.625, 5.986, -14.317], [4.434, 1.635, -12.343], [1.815, 0.113, -12.232], [1.673, 5.973, -12.196], [1.739, 3.134, -12.167], [4.154, 4.642, -12.149], [4.362, 7.464, -11.709], [2.536, 1.562, -10.356], [2.159, 7.181, -9.944], [0.066, 3.073, -9.84], [4.146, 7.513, -9.686], [4.203, 4.535, -9.038], [1.698, 0.174, -8.949], [4.051, 1.591, -8.899], [1.72, 2.816, -8.857], [1.56, 5.793, -8.89], [4.924, 0.033, -8.186], [2.562, 4.389, -8.116], [0.084, 5.679, -7.638], [2.458, 1.486, -7.41], [0.704, 7.332, -6.844], [3.451, 8.617, -6.812], [3.325, 5.68, -6.792], [1.009, 4.309, -6.71], [0.726, 1.315, -6.697], [3.266, 3.044, -6.691], [0.007, 2.894, -5.864], [2.478, 7.181, -5.937], [4.979, -0.01, -5.308], [2.494, 4.316, -5.28], [1.745, 8.498, -4.534], [4.213, 1.559, -4.502], [1.512, 2.876, -4.482], [4.228, 4.194, -4.484], [1.733, 5.897, -4.528], [4.007, 7.191, -4.512], [2.492, 1.439, -3.657], [0.0, 5.755, -3.657], [0.0, 2.878, -3.064], [2.492, 7.194, -3.064], [0.757, 4.445, -2.24], [3.249, 2.75, -2.24], [0.979, 1.439, -2.24], [3.249, 0.128, -2.24], [0.757, 7.066, -2.24], [3.471, 5.755, -2.24], [2.492, 4.316, -1.417], [0.0, 0.0, -1.417], [2.492, 1.439, -0.823], [0.0, 5.755, -0.823], [4.228, 1.311, 0.0], [1.736, 3.006, 0.0], [4.005, 4.316, 0.0], [1.736, 5.627, 0.0], [4.228, 7.322, 0.0], [1.513, 8.633, 0.0], [0.0, 2.878, 0.823], [2.492, 7.194, 0.823], [2.492, 4.316, 1.417], [4.984, 8.633, 1.417], [3.249, 5.884, 2.24], [0.757, 4.188, 2.24], [3.471, 2.878, 2.24], [0.757, 1.567, 2.24], [3.249, 8.505, 2.24], [0.979, 7.194, 2.24], [0.0, 5.755, 3.064], [2.492, 1.439, 3.064], [0.0, 2.878, 3.657], [2.492, 7.194, 3.657], [1.728, 2.757, 4.523], [4.241, 4.449, 4.538], [1.503, 5.765, 4.529], [4.216, 7.061, 4.529], [1.747, 0.129, 4.499], [4.001, 1.447, 4.525], [2.491, 4.331, 5.243], [5.0, 8.629, 5.258], [-0.025, 5.769, 5.942], [2.489, 1.439, 5.894], [0.754, 1.311, 6.704], [0.75, 7.305, 6.771], [3.402, 8.635, 6.788], [3.258, 3.02, 6.763], [3.209, 5.68, 6.808], [0.93, 4.302, 6.824], [0.008, 2.831, 7.566], [2.436, 7.25, 7.752], [2.512, 4.34, 8.024], [4.876, 8.625, 8.039], [4.437, 1.652, 8.983], [1.488, 8.474, 9.052], [3.989, 7.272, 9.098], [1.701, 2.986, 9.173], [1.735, 5.768, 9.175], [4.118, 4.284, 9.226], [0.959, 1.407, 10.563], [3.42, 2.761, 10.557], [3.364, 5.818, 10.607], [0.811, 7.195, 10.646], [0.855, 4.327, 10.639], [3.338, 8.634, 11.116], [1.746, 2.846, 12.868], [1.739, 5.731, 12.902], [1.625, 8.598, 12.961], [4.245, 4.292, 13.057], [4.301, 1.463, 13.121], [4.247, 7.122, 13.152], [2.379, 1.415, 15.237], [2.39, 4.285, 15.214], [2.365, 7.164, 15.275], [4.892, 8.608, 15.312], [4.922, 2.865, 15.296], [4.934, 5.712, 15.324], [0.545, 1.416, 17.53], [0.545, 4.287, 17.614], [0.532, 7.187, 17.593], [3.076, 8.613, 17.544], [3.072, 2.84, 17.516], [3.073, 5.721, 17.506]]}, "structure_relaxed_in_r2scan": {"lattice_angstrom": [[4.984, 0.0, 0.0], [0.0, 8.633, 0.0], [1.242, 2.592, 34.2]], "species": ["Ir", "Nb", "Nb", "Nb", "Ir", "Ir", "Nb", "Ir", "Ir", "Ir", "Nb", "Nb", "Nb", "Ga", "Ga", "O", "O", "O", "O", "O", "O", "Ga", "Ga", "Ga", "Ga", "O", "O", "O", "O", "O", "O", "Ga", "Ga", "Ga", "Ga", "O", "O", "O", "O", "O", "O", "Ga", "Ga", "Ga", "Ga", "O", "O", "O", "O", "O", "O", "Ga", "Ga", "Ga", "Ga", "O", "O", "O", "O", "O", "O", "Ga", "Ga", "Ga", "Ga", "O", "O", "O", "O", "O", "O", "Ga", "Ga", "Ga", "Ga", "O", "O", "O", "O", "O", "O", "Ga", "Ga", "Ga", "Ga", "O", "O", "O", "O", "O", "O", "Ga", "Ga", "Ga", "Ga", "O", "O", "O", "O", "O", "O", "Nb", "Nb", "Nb", "Nb", "Nb", "Ga", "Ir", "Ir", "Ir", "Nb", "Nb", "Nb", "Nb", "Nb", "Nb", "Ir", "Ir", "Ir", "Nb", "Nb", "Nb", "Ir", "Ir", "Ir"], "cartesian_positions_angstrom": [[3.774, 0.22, -14.363], [1.381, 4.624, -14.518], [1.415, 1.722, -14.459], [1.241, 7.487, -14.526], [3.754, 3.206, -14.326], [3.774, 6.099, -14.302], [4.525, 1.67, -12.299], [1.859, 0.171, -12.246], [1.756, 6.033, -12.219], [1.847, 3.225, -12.126], [4.248, 4.769, -12.169], [4.401, 7.53, -11.694], [2.533, 1.564, -10.358], [2.147, 7.133, -9.971], [0.041, 3.105, -9.846], [4.141, 7.535, -9.652], [4.214, 4.543, -8.946], [1.683, 0.167, -8.947], [3.997, 1.593, -8.844], [1.706, 2.833, -8.85], [1.578, 5.824, -8.793], [4.912, 0.032, -8.208], [2.555, 4.387, -8.097], [0.082, 5.676, -7.6], [2.461, 1.477, -7.447], [0.693, 7.337, -6.787], [3.448, 8.612, -6.778], [3.326, 5.665, -6.71], [1.003, 4.311, -6.653], [0.739, 1.313, -6.676], [3.25, 3.03, -6.652], [0.004, 2.882, -5.872], [2.467, 7.184, -5.938], [4.974, -0.013, -5.325], [2.497, 4.318, -5.278], [1.736, 8.497, -4.501], [4.218, 1.554, -4.477], [1.511, 2.88, -4.445], [4.225, 4.185, -4.447], [1.733, 5.896, -4.49], [4.006, 7.199, -4.47], [2.492, 1.439, -3.657], [0.0, 5.755, -3.657], [0.0, 2.878, -3.064], [2.492, 7.194, -3.064], [0.757, 4.445, -2.24], [3.249, 2.75, -2.24], [0.979, 1.439, -2.24], [3.249, 0.128, -2.24], [0.757, 7.066, -2.24], [3.471, 5.755, -2.24], [2.492, 4.316, -1.417], [0.0, 0.0, -1.417], [2.492, 1.439, -0.823], [0.0, 5.755, -0.823], [4.228, 1.311, 0.0], [1.736, 3.006, 0.0], [4.005, 4.316, 0.0], [1.736, 5.627, 0.0], [4.228, 7.322, 0.0], [1.513, 8.633, 0.0], [0.0, 2.878, 0.823], [2.492, 7.194, 0.823], [2.492, 4.316, 1.417], [4.984, 8.633, 1.417], [3.249, 5.884, 2.24], [0.757, 4.188, 2.24], [3.471, 2.878, 2.24], [0.757, 1.567, 2.24], [3.249, 8.505, 2.24], [0.979, 7.194, 2.24], [0.0, 5.755, 3.064], [2.492, 1.439, 3.064], [0.0, 2.878, 3.657], [2.492, 7.194, 3.657], [1.736, 2.76, 4.485], [4.234, 4.45, 4.496], [1.504, 5.754, 4.484], [4.222, 7.061, 4.489], [1.739, 0.134, 4.464], [3.998, 1.441, 4.484], [2.492, 4.33, 5.256], [4.997, 8.63, 5.263], [-0.022, 5.762, 5.937], [2.488, 1.442, 5.902], [0.75, 1.324, 6.67], [0.764, 7.307, 6.706], [3.42, 8.623, 6.729], [3.262, 3.013, 6.727], [3.204, 5.658, 6.741], [0.937, 4.298, 6.78], [0.012, 2.844, 7.599], [2.446, 7.239, 7.727], [2.512, 4.331, 8.002], [4.876, 8.611, 8.013], [4.409, 1.612, 8.944], [1.499, 8.459, 8.982], [4.023, 7.192, 8.975], [1.668, 2.978, 9.131], [1.769, 5.761, 9.138], [4.116, 4.224, 9.144], [0.912, 1.393, 10.536], [3.401, 2.748, 10.525], [3.409, 5.822, 10.555], [0.842, 7.187, 10.602], [0.858, 4.318, 10.626], [3.297, 8.636, 11.058], [1.634, 2.873, 12.853], [1.623, 5.746, 12.897], [1.552, 8.62, 12.949], [4.132, 4.313, 13.07], [4.2, 1.474, 13.105], [4.152, 7.154, 13.13], [2.406, 1.448, 15.246], [2.392, 4.307, 15.221], [2.378, 7.188, 15.267], [4.907, 8.625, 15.272], [4.931, 2.895, 15.253], [4.927, 5.742, 15.288], [0.65, 1.441, 17.444], [0.666, 4.309, 17.563], [0.648, 7.214, 17.535], [3.168, 8.631, 17.526], [3.198, 2.888, 17.514], [3.181, 5.752, 17.518]]}}], "notes_on_the_results": {"notes": ["at electron barriers under 0.27 eV the Fermi level is inside r²SCAN's own conduction band, whose electrons may hold the barrier up", "the search could add or remove atoms at the chemical potentials given, as if from a reservoir, and the interface energy includes what that gained; had the two crystals been their only source, with pure elements left over, the same cells would give 1.99 J/m², or less if those elements reacted in turn"]}, "run_times": ["structure search with the learned potential PET-MAD (125 atoms): 682 s on 16 vCPUs (AMD EPYC).", "r²SCAN relaxation in our DFT code (125 atoms): 340 s on 16 vCPUs (Intel Xeon).", "r²SCAN single point in our DFT code (125 atoms): 513 s on 16 vCPUs (Intel Xeon)."]}